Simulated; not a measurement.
{"formula": "CoNiRh2", "space_group": "I-4m2", "property": "magnetic moments under pressure", "method": {"name": "r²SCAN, from cells of slightly less and more volume with the shape and atoms relaxed, at 0 K", "program": "dft", "known_error": "In our tests of r²SCAN on three strongly magnetic metals, the net moment's fall with pressure was within 12% of the measured one in two of them, but three times too small in YFe₂, and in 29 crystals whose d ln m/d ln V was 1 or more, another meta-GGA found no magnetic order in half, and typically differed by a factor of two in the rest."}, "notes": ["The remaining notes are on the crystal's structure and ground state.", "r²SCAN puts the magnetic metals Cr, Fe and Co too low in energy beside many of their compounds, so one that has been made can seem unstable, most of all where that element is among its competing phases.", "r²SCAN can give a metal moments that are too large, or that the real one lacks, and can choose the wrong order."], "caution": "The crystal's structure or ground state is in some doubt; see the notes after the results.", "values": {"log_moment_slope_with_log_volume": 0.54, "hydrostatic_bulk_modulus_GPa": 226}, "structure": {"cell": {"a": 3.668, "c": 7.506}, "sites": [["Co", "2a", 0, 0, 0], ["Ni", "2c", 0, 0.5, 0.25], ["Rh", "2b", 0, 0, 0.5], ["Rh", "2d", 0, 0.5, 0.75]], "relaxed_in": "r²SCAN", "starting_structure": "a calculated one from the Alexandria database"}, "ground_state": {"method": "r²SCAN", "program": "dft", "energy_above_hull_meV_per_atom": 39, "magnetic_order": "ferromagnetic"}, "notes_on_the_results": {"notes": ["With 2% less and more volume (steps of 0.02 in ln V), and the shape and atoms relaxed, in the same magnetic order, the pressure changes by +4.72 and −4.32 GPa, which is a bulk modulus of 226 GPa. Each 1% of volume changes a by 0.32% and c by 0.36%.", "The integral of the spin density's size, which is 1.37 μB per atom, changes by −1.20% when squeezed and by +0.96% when stretched, so d ln m/d ln V is 0.54. The net moment changes by −0.051 and +0.037 μB per formula unit.", "The remaining notes are on the crystal's structure and ground state.", "The ground state leaves out spin–orbit coupling, which is strong on Rh, and can change or remove the moments, and with them the order and any gap."]}, "run_times": {"this_property": ["r²SCAN relaxation in a fixed cell, 7 runs (4 atoms, 3,888 k-points, spin-polarised, 1 step): 16 to 41 s each on 16 vCPUs, summing to 3.0 min."]}}